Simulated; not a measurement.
{"material": "amorphous B₄₀Mo₃₄W₁₆Si₁₀", "nominal_atomic_percent": {"B": 40.0, "Mo": 34.0, "Si": 10.0, "W": 16.0}, "how_its_cells_were_made": "The learned potential PET-MAD-S 1.6 cooled 6 melts of about 100 atoms (starting temperature 4100 to 4500 K) at 110 to 120 K/ps, with its pressure corrected to DFT's, to 45% of their starting temperature, and then to 300 K in a few ps. VASP, in r²SCAN at one k-point, without spin, then relaxed each glass's atoms and volume at 0 K. So fast a quench leaves more disorder than a real glass has, and the composition may really crystallise or unmix.", "cell": "Number 5 of 6. One cell's values scatter about the glass's.", "atoms_in_the_cell": {"B": 40, "Mo": 34, "Si": 10, "W": 16}, "structure": {"method": "A learned potential's quench, relaxed in r²SCAN by VASP.", "cubic_cell_side_angstrom": 10.547, "positions_angstrom": {"B": [[6.53, 0.43, 1.1], [1.5, 9.57, 7.51], [3.02, 6.7, 3.94], [6.86, 1.54, 3.74], [0.24, 4.7, 8.53], [4.93, 9.07, 3.01], [3.62, 5.63, 8.39], [6.38, 10.05, 2.54], [9.15, 6.8, 4.79], [1.16, 9.64, 9.23], [6.44, 6.77, 9.85], [1.08, 2.96, 8.28], [4.01, 8.59, 9.45], [1.8, 6.88, 0.35], [9.83, 2.61, 4.9], [9.79, 10.13, 2.28], [7.84, 2.99, 0.36], [9.41, 9.83, 9.43], [7.0, 9.11, 5.37], [1.16, 7.59, 1.88], [10.43, 7.82, 5.3], [8.64, 4.45, 10.41], [4.48, 2.53, 2.28], [2.13, 0.21, 1.97], [8.43, 1.67, 7.73], [8.75, 8.56, 5.13], [3.22, 3.3, 5.61], [0.31, 4.18, 5.39], [6.08, 9.11, 6.9], [0.85, 9.43, 1.99], [0.26, 6.36, 9.12], [0.87, 3.9, 1.19], [0.19, 2.35, 1.67], [5.42, 2.7, 7.51], [3.15, 5.93, 5.41], [9.44, 1.32, 6.17], [3.53, 6.55, 6.94], [8.32, 2.5, 3.86], [5.25, 2.01, 3.72], [6.12, 10.36, 10.1]], "Mo": [[0.12, 9.95, 5.56], [7.48, 7.22, 6.38], [6.67, 5.0, 0.52], [8.73, 4.6, 4.7], [5.24, 7.33, 8.13], [0.86, 6.13, 4.16], [2.65, 9.0, 3.4], [4.03, 4.48, 3.95], [7.23, 2.35, 5.89], [4.08, 6.48, 10.5], [9.8, 8.11, 3.02], [2.01, 7.86, 5.95], [9.12, 3.89, 2.04], [5.96, 0.72, 8.06], [10.18, 2.95, 10.04], [3.27, 2.38, 8.49], [8.35, 0.02, 4.14], [9.67, 3.41, 7.16], [6.47, 3.58, 2.91], [1.97, 4.71, 6.92], [4.77, 7.61, 5.21], [8.54, 6.04, 8.93], [1.98, 4.72, 9.79], [10.31, 5.82, 0.97], [8.16, 9.51, 1.13], [8.05, 0.94, 9.79], [7.49, 8.62, 9.02], [3.1, 1.68, 3.83], [4.36, 0.28, 1.79], [10.12, 8.38, 7.81], [2.38, 5.45, 2.02], [5.58, 8.44, 0.68], [2.49, 2.41, 1.06], [10.36, 8.15, 10.51]], "Si": [[6.3, 5.57, 4.58], [7.99, 7.19, 0.63], [8.17, 6.05, 2.77], [4.43, 4.31, 1.32], [3.99, 0.29, 9.77], [2.53, 10.37, 5.49], [4.48, 7.07, 2.55], [4.83, 4.2, 9.28], [7.49, 4.83, 6.84], [4.13, 1.52, 6.3]], "W": [[10.21, 6.03, 6.7], [3.93, 9.6, 7.43], [0.53, 0.9, 3.4], [8.55, 1.46, 1.84], [2.2, 7.49, 8.62], [7.26, 3.36, 8.75], [0.03, 0.8, 8.14], [6.94, 8.11, 3.45], [1.06, 3.52, 3.43], [5.56, 2.21, 0.22], [8.18, 10.13, 6.96], [0.31, 0.43, 0.38], [1.31, 2.12, 6.02], [4.84, 4.6, 6.73], [2.53, 9.04, 0.46], [5.4, 10.54, 4.71]]}}, "density": {"method": "The volume that VASP's r²SCAN gave after the learned potential's quench.", "known_error": "Against 31 measured amorphous metals it was 3% high on average, and its root-mean-square error in a change was 9%.", "g_per_cm3": 9.79}, "resistivity": {"method": "Calculated by the Kubo–Greenwood formula, in r²SCAN without spin, by our plane-wave PAW DFT code, at 500 eV on a shifted 3×3×3 mesh. The formula's delta function is broadened to a half-width of 0.1 eV at 1/e of its height. The conductivity is averaged over the axes. The structure is VASP's relaxed one, with no thermal motion, so the temperature enters only by the Fermi function. Spin–orbit coupling, localisation beyond the cell, and a real sample's impurities, voids and surfaces are left out.", "known_error": "It narrowly missed our bar on 93 measured amorphous metals with under 40% of Mn, Fe and Co. It was about 10% low on average, and the root-mean-square error of the logarithm was 26% (32% among films), against 53% for one constant. By a split made afterwards, the 71 that are based on transition metals give 21% against 28%, with 83% of clearly different pairs in the right order, where our bar is 85%. All ten that measure over 300 µΩ cm came out at 0.4 to 0.7 of that. Only one of the 93 held nitrogen, and none was a boride or phosphide of an early transition metal.", "at_300_k_microohm_cm": 175.0, "at_other_broadenings_microohm_cm": {"0.05 eV": 194.0, "0.2 eV": 152.0, "0.4 eV": 149.0}, "notes_on_the_results": {"cautions": ["Among the checked alloys that were calculated at 100 to 200 µΩ cm, one constant did as well as this method (22%), so a small difference from another such alloy may not be real."]}}, "density_of_states": {"method": "Our sums over the same levels, in r²SCAN without spin, by our plane-wave PAW DFT code, each broadened by exp(−x²/s²) with s = 0.15 eV, and counting both spins.", "known_error": "It wasn't checked against measurements. A measured Sommerfeld coefficient is larger than the bare one, by the electrons' coupling to vibrations and spins.", "at_the_fermi_level_per_ev_and_atom": 0.42}, "run_times": ["r²SCAN ground state and Kubo–Greenwood sums in our DFT code (100 atoms): 104 s on 16 vCPUs (AMD EPYC)."]}